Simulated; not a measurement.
{"formula": "MnZn3", "space_group": "Pm-3m", "property": "magnetic moments under pressure", "method": {"name": "r²SCAN, from cells of slightly less and more volume with the shape and atoms relaxed, at 0 K", "program": "dft", "known_error": "In our tests of r²SCAN on three strongly magnetic metals, the net moment's fall with pressure was within 12% of the measured one in two of them, but three times too small in YFe₂, and in 29 crystals whose d ln m/d ln V was 1 or more, another meta-GGA found no magnetic order in half, and typically differed by a factor of two in the rest."}, "notes": ["The remaining notes are on the crystal's structure and ground state.", "r²SCAN can give a metal moments that are too large, or that the real one lacks, and can choose the wrong order."], "structure": {"cell": {"a": 3.809}, "sites": [["Mn", "1a", 0, 0, 0], ["Zn", "3c", 0, 0.5, 0.5]], "relaxed_in": "r²SCAN", "starting_structure": "a measured one from the Crystallography Open Database"}, "values": {"log_moment_slope_with_log_volume": 0.8, "hydrostatic_bulk_modulus_GPa": 94.8}, "ground_state": {"method": "r²SCAN", "program": "dft", "energy_above_hull_meV_per_atom": 0, "magnetic_order": "antiferromagnetic"}, "notes_on_the_results": {"notes": ["With 2% less and more volume (steps of 0.02 in ln V), and the shape and atoms relaxed, in the same magnetic order, the pressure changes by +2.00 and −1.79 GPa, which is a bulk modulus of 94.8 GPa.", "The integral of the spin density's size, which is 1.01 μB per atom, changes by −1.60% when squeezed and by +1.59% when stretched, so d ln m/d ln V is 0.80."]}, "run_times": {"this_property": ["r²SCAN relaxation in a fixed cell, 7 runs (8 atoms, 784 k-points, spin-polarised, 1 step): 13 to 18 s each on 16 vCPUs, summing to 1.8 min."]}}